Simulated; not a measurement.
{"formula": "SrLaAuIn", "space_group": "F-43m", "property": "Bader charges", "method": {"name": "r²SCAN, with Bader's analysis of the density", "program": "our DFT code", "known_error": "In our tests on over 100 crystals, our DFT code's and VASP's mean charges of an element differed by 0.01 e in the median, and by about 0.3 e at most, in perchlorates, where our DFT code's match a calculation with all the electrons."}, "notes": ["A Bader charge is not an oxidation state: in a salt it's usually smaller, and in an alloy it also counts how the atoms share the space.", "Our own script averages the atoms' charges, and gives any maximum of the density on a bond between two like atoms of a non-metal or metalloid to those atoms.", "Electrons between the atoms, as in an electride, count as an atom's unless the density has a maximum there.", "The values leave out spin–orbit coupling."], "structure": {"cell": {"a": 7.794}, "sites": [["Sr", "4a", 0, 0, 0], ["La", "4b", 0.5, 0.5, 0.5], ["Au", "4c", 0.25, 0.25, 0.25], ["In", "4d", 0.75, 0.75, 0.75]], "relaxed_in": "r²SCAN", "starting_structure": "a calculated one from the Alexandria database"}, "values": {"mean_charges_e": {"Sr": 1.33, "La": 1.37, "Au": -1.47, "In": -1.23}, "mean_basin_volumes_Å3": {"Sr": 19.7, "La": 25.7, "Au": 36.0, "In": 37.0}}, "ground_state": {"method": "r²SCAN", "program": "our DFT code", "energy_above_hull_meV_per_atom": 93, "magnetic_order": "none"}, "run_times": {"this_property": ["Our DFT code, r²SCAN single point with Bader charges (4 atoms, 12×12×12 k-mesh): 10 s on 4 vCPUs (AMD EPYC)."]}}